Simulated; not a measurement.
{"formula": "SrInAlTe4", "space_group": "P4/nbm", "property": "effective masses", "method": {"name": "r²SCAN+rVV10 without spin–orbit coupling or phonons, as the bare bands' conductivity masses, averaged over each edge's carriers at 300 K", "program": "The DFT code and BoltzTraP2 26.3.1", "known_error": "In our tests against HSE06 with spin–orbit coupling, r²SCAN's mean masses were 8% off for the electrons of 12 semiconductors and 13% off for the holes of nine, which were mostly too light."}, "notes": ["A carrier's mass is the harmonic mean over directions.", "The distance to the next band is the least at one k-point, among the states within 0.1 eV of the edge.", "Spin–orbit coupling on its heavy atoms can change the masses markedly.", "Coordinates of k are in the reciprocal axes of the conventional cell.", "The remaining notes are on the crystal's structure and ground state.", "Without spin–orbit coupling, a narrow gap in r²SCAN+rVV10 of a compound of Sb, Te, Hg or Tl can be too wide as well as too narrow.", "With spin–orbit coupling a gap in r²SCAN+rVV10 is usually too narrow, so it needn't be nearer the real one than the gap without."], "structure": {"origin_choice": 2, "cell": {"a": 8.339, "c": 7.005}, "sites": [["Sr", "2a", 0.25, 0.25, 0], ["In", "2d", 0.75, 0.25, 0.5], ["Al", "2c", 0.75, 0.25, 0], ["Te", "8m", 0.073, 0.927, 0.2329]], "relaxed_in": "r²SCAN+rVV10", "starting_structure": "a calculated one, made by putting other elements into a structure from the Materials Project or the Crystallography Open Database and relaxing it with the learned potential PET-OMat"}, "values": {"electron_mass_mₑ": 0.24, "electron_masses_by_direction_mₑ": {"in the ab plane": 0.36, "along c": 0.15}, "electron_density_of_states_mass_mₑ": 0.26, "effective_density_of_conduction_states_at_300_K_per_cm3": 3.4e+18, "conduction_bottom_at": "Z", "distance_to_the_next_conduction_band_eV": 1.47, "hole_mass_mₑ": 0.67, "hole_masses_by_direction_mₑ": {"in the ab plane": 0.55, "along c": 1.2}, "hole_density_of_states_mass_mₑ": 1.9, "effective_density_of_valence_states_at_300_K_per_cm3": 6.6e+19, "valence_top_at": "near k = (0.25, 0.25, 0)", "distance_to_the_next_valence_band_eV": 0.03}, "ground_state": {"method": "r²SCAN+rVV10", "program": "dft", "energy_above_hull_meV_per_atom": 0, "magnetic_order": "none"}, "run_times": {"this_property": ["r²SCAN+rVV10 single point with band energies, 6 runs (14 atoms, 24 k-points): from 11 s (bands at 20 k-points) to 30 s (bands at 320 k-points) on 16 vCPUs (AMD EPYC), summing to 2.5 min.", "r²SCAN+rVV10 single point with band energies (14 atoms, 24 k-points, bands at 1 k-point): 12 s on 4 vCPUs (AMD EPYC).", "BoltzTraP2, band interpolation and Boltzmann transport (14 atoms, 5 bands, 593 irreducible k-points): 7 s on 4 vCPUs (Intel Xeon).", "Together these used 40 vCPU-minutes."]}}